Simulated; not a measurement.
{"formula": "NiPt3", "space_group": "P6_3/mmc", "property": "magnetic moments under pressure", "method": {"name": "r²SCAN, from cells of slightly less and more volume with the shape and atoms relaxed, at 0 K", "program": "dft", "known_error": "In our tests of r²SCAN on three strongly magnetic metals, the net moment's fall with pressure was within 12% of the measured one in two of them, but three times too small in YFe₂, and in 29 crystals whose d ln m/d ln V was 1 or more, another meta-GGA found no magnetic order in half, and typically differed by a factor of two in the rest."}, "notes": ["The values leave out spin–orbit coupling.", "The remaining notes are on the crystal's structure and ground state.", "r²SCAN can give a metal moments that are too large, or that the real one lacks, and can choose the wrong order."], "caution": "Some of these results are doubtful; see the notes after them.", "values": {"log_moment_slope_with_log_volume": 1.42, "hydrostatic_bulk_modulus_GPa": 233}, "structure": {"cell": {"a": 5.412, "c": 4.557}, "sites": [["Ni", "2c", "1/3", "2/3", 0.25], ["Pt", "6h", 0.8325, 0.665, 0.25]], "relaxed_in": "r²SCAN", "starting_structure": "a calculated one from the Alexandria database"}, "ground_state": {"method": "r²SCAN", "program": "dft", "energy_above_hull_meV_per_atom": 81, "magnetic_order": "antiferromagnetic"}, "notes_on_the_results": {"notes": ["With 2% less and more volume (steps of 0.02 in ln V), and the shape and atoms relaxed, in the same magnetic order, the pressure changes by +4.89 and −4.42 GPa, which is a bulk modulus of 233 GPa. Each 1% of volume changes a by 0.30% and c by 0.39%.", "The integral of the spin density's size, which is 0.35 μB per atom, changes by −3.01% when squeezed and by +2.67% when stretched, so d ln m/d ln V is 1.42.", "Its elastic constants didn't settle whether the structure is mechanically stable, and these results are for it with its symmetry kept.", "The remaining notes are on the crystal's structure and ground state.", "Another structure of this formula, one built by analogy with a form of CoPt₃, in space group R-3m, lies 78 meV per atom below the crystal.", "In its magnetic order, a distortion strains the crystal by up to 0.2%, which is averaged out in the structure that is given."]}, "run_times": {"this_property": ["r²SCAN relaxation in a fixed cell, 8 runs (16 atoms, 392 k-points, spin-polarised): from 49 s (1 step) to 80 s (3 steps) on 16 vCPUs (AMD EPYC), summing to 8.4 min."]}}